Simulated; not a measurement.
{"formula": "CsCrGe2Br8", "space_group": "P-3", "property": "refractive index and optical absorption", "method": {"name": "r²SCAN+U+rVV10 by independent particles, moved to HSE06's gap, without excitons, local fields, phonons or spin–orbit coupling", "program": "dft", "known_error": "We have no test on magnets, and in our tests on 54 other crystals with direct gaps over 1.2 eV, it missed the refractive index measured below the gap by 3% on average."}, "notes": ["In a magnet one shift for all transitions is crude, and those within an ion's own shell, which colour many such crystals, are missing.", "The onsets share the error of HSE06's gap. In our tests on 44 magnetic insulators of 3d metals, HSE06 missed the measured gap, mostly an edge of absorption, by 0.7 eV on average, and was usually too wide.", "Coordinates of k are in the reciprocal axes of the conventional cell.", "The remaining notes are on the crystal's structure and ground state.", "In our tests on five chlorides and bromides, the gap in r²SCAN with a U was up to 1.5 eV too narrow.", "r²SCAN+U+rVV10 can choose the wrong magnetic order, or give one to a crystal that really has none."], "caution": "The crystal's structure or ground state is in some doubt; see the notes after the results.", "values": {"refractive_index_at_long_wavelengths": 2.13, "electronic_permittivity": 4.55, "refractive_index_at_589_nm": 2.26, "refractive_index_at_589_nm_by_polarisation": {"across c": 2.29, "along c": 2.2}, "birefringence_at_long_wavelengths": 0.063, "birefringence_at_589_nm": 0.098, "abbe_number": null, "onset_of_direct_absorption_at_1_per_μm_eV": 2.55, "onset_above_band_gap_eV": 0.26, "onset_of_direct_absorption_at_10_per_μm_eV": 3.46, "direct_absorption_at_589_nm_per_μm": 0, "efficiency_of_an_ideal_solar_cell_0.5_μm_thick_by_direct_absorption_percent": 9.0}, "structure": {"cell": {"a": 6.895, "c": 8.947}, "sites": [["Cs", "1a", 0, 0, 0], ["Cr", "1b", 0, 0, 0.5], ["Ge", "2d", "1/3", "2/3", 0.3393], ["Br", "2d", "1/3", "2/3", 0.0673], ["Br", "6g", 0.0711, 0.3268, 0.6625]], "relaxed_in": "r²SCAN+U+rVV10 (U = 1 eV on Cr)", "starting_structure": "a calculated one from the Alexandria database"}, "ground_state": {"method": "r²SCAN+U+rVV10", "program": "dft", "energy_above_hull_meV_per_atom": 36, "magnetic_order": "ferromagnetic", "kind_of_order_is_decided_in_this_method": false}, "notes_on_the_results": {"notes": ["Every transition is moved up by 0.77 eV, which makes the least direct gap 2.53 eV, as in HSE06. The band gap in HSE06 is 2.29 eV, and without phonons nothing is absorbed between the two.", "The transition across r²SCAN+U+rVV10's least direct gap, at a point near k = (0.26, −0.2, 0.44), is weak: its Kane energy 2|p|²/m is 0.02 eV, as a mean over polarisations (0.03 across c and 0.01 along c). The first transition at that point whose mean Kane energy is 1 eV or more lies 1.64 eV higher.", "Up to 10 eV, the mean ε₂, smoothed by 0.1 eV, has 5 peaks, of which the lowest in energy and the most prominent are 0.65 at 2.8 eV, 5.7 at 4.8 eV, 5.1 at 5.8 eV and 4.4 at 7.2 eV.", "The mean index rises by 0.2072 from 656 to 486 nm, for an Abbe number of 6.1, which doesn't count, since the crystal absorbs at or near those wavelengths.", "Sunlight (AM1.5G) offers 9.1 mA/cm² above the band gap of 2.29 eV, of which a film 500 nm thick on a mirror, with no reflection at its front, absorbs 4.9 by direct transitions. With only the radiative loss of a perfect absorber with that gap, a film's efficiency would be 9.0%.", "The remaining notes are on the crystal's structure and ground state.", "The magnetic order is undecided, since the lowest states are too close to rank with confidence."]}, "run_times": {"this_property": ["HSE06 single point with band energies (12 atoms, 18 k-points, bands at 4 k-points, spin-polarised): 65 s on 16 vCPUs (Intel Xeon).", "r²SCAN+U+rVV10 single point with independent-particle optics (12 atoms, 150 k-points, 75-point k-mesh for the optics, 125 bands, k·p interpolation between the k-points, spin-polarised): 48 s on 16 vCPUs (Intel Xeon).", "r²SCAN+U+rVV10 single point with independent-particle optics (12 atoms, 150 k-points, 1 k-point for the optics, 29 empty bands, spin-polarised): 56 s on 16 vCPUs (Intel Xeon).", "Together these used 45 vCPU-minutes."]}}